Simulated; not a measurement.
{"formula": "ZnTi4N3", "space_group": "P6_3/mmc", "property": "optical response and colour of a metal", "method": {"name": "r²SCAN", "program": "dft", "known_error": "In our tests on 21 metals, its reflectance near 633 nm missed the measured one by 4 percentage points in the median, but by 19 to 28 in copper, TiN and AuAl₂, and in an earlier test by 38 in VN."}, "notes": ["The spectrum is that of independent particles, without local fields or spin–orbit coupling. The free electrons' damping isn't calculated, but taken as 0.1 eV. The transitions between bands are smeared by 0.1 eV, and their lifetimes, which would smooth peaks and dips, are left out.", "A reflectance is a flat surface's at normal incidence, and the colour is that of its mirror reflection in daylight. They and ε are means over polarisations. The film is free-standing and has that mean ε, and the sunlight is AM1.5G. The sphere is far smaller than the wavelength, and a value for a range is a mean over photon energy. The dip is the lowest clear local minimum from 390 to 750 nm, and its place is only rough.", "The lowest plasmon is taken as the first energy at which ε₁ rises through zero with an ε₂ under 2, or under 5 if that zero is sharp. The strongest peak of energy loss can lie far higher. Over 8 eV ε₁ often grazes zero, so the plasmon can be many eV wide, and another zero could have counted. Its energy hasn't been tested against measurement."], "structure": {"cell": {"a": 2.993, "c": 23.133}, "sites": [["Zn", "2c", "1/3", "2/3", 0.25], ["Ti", "4e", 0, 0, 0.1547], ["Ti", "4f", "1/3", "2/3", 0.054], ["N", "2a", 0, 0, 0], ["N", "4f", "1/3", "2/3", 0.6065]], "relaxed_in": "r²SCAN", "starting_structure": "a calculated one from the Open Quantum Materials Database"}, "values": {"unscreened_plasma_energy_of_free_electrons_eV": 3.12, "least_unscreened_plasma_energy_over_polarisations_eV": 2.62, "polarisation_of_plasmon_and_onset": "across c", "lowest_plasmon_eV": 13.71, "interband_onset_eV": null, "reflectance_percent": {"450 nm": 57, "550 nm": 61, "633 nm": 60, "650 nm": 60}, "permittivity_at_633_nm": {"ε1": -4.8, "ε2": 25}, "dip_in_reflectance": {"wavelength_nm": 740, "reflectance_percent": 56}, "interband_ε2": {"0.5 eV": 65, "0.75 eV": 55, "1 eV": 48, "1.25 eV": 31, "1.5 eV": 23, "2 eV": 24, "3 eV": 9.0, "5 eV": 8.7}, "plasmonic_quality_−ε1/ε2_at_633_nm": 0.2, "colour_CIELAB": {"L*": 82, "a*": 1, "b*": 4, "C*": 5}, "sunlight_absorbed_by_an_opaque_piece_percent": 39, "daylight_through_a_10_nm_film_percent": 26, "width_of_hyperbolic_range_eV": 0.0, "absorption_of_a_small_sphere_in_water_um2_per_um3": {"400 to 700 nm": 20, "700 to 1350 nm": 5.0}, "mean_interband_ε2_from_800_to_2500_nm": 43}, "ground_state": {"method": "r²SCAN", "program": "dft", "energy_above_hull_meV_per_atom": 26, "magnetic_order": "none"}, "notes_on_the_results": {"notes": ["The free electrons' plasma energy is 3.12 eV (3.3 across c and 2.6 along c). The plasmon is given for light polarised across c, where the crystal conducts best. That polarisation's ε₁ first rises through zero at 0.68 eV, but with an ε₂ of 58 that is too damped to count as a plasmon. The lowest zero that is sharp, or has little loss, is the plasmon at 13.71 eV.", "Up to 8 eV, the mean ε₂ of the transitions between bands has a local peak of 12 at 5.2 eV. For light polarised across c, the ε₂ of the transitions between bands is already over 1 at 0.3 eV, the lowest energy that is looked at, so no onset is given. A clear window, in which it stays under 1 just above the plasmon, is looked for only where the plasmon lies under 5 eV.", "At 633 nm, depending on the polarisation, it reflects 58% across c and 65% along c, a contrast of 6 points by the unrounded values.", "Between 0.5 and 5 eV, a small sphere of it in water absorbs with its most prominent peak at 3.59 eV, where its cross-section for each volume is 56 μm² per μm³ and ε is −1.3 + 5.4i for the polarisation that absorbs most. The sphere's plasmon needs ε₁ near −3.5 and a small ε₂.", "From 0.82 eV to 1.24 eV, ε₁ is negative for one polarisation and positive for another, and that is the widest of several such stretches. But to count as hyperbolic it has to be larger in size than ε₂ in both, and no such range is 0.05 eV wide. Within that stretch it comes nearest at 1.00 eV, where ε is −20 + 53i across c and 15 + 40i along c."]}, "run_times": {"this_property": ["r²SCAN single point with independent-particle optics (16 atoms, 450 k-points, 99 empty bands): 27 min on 4 vCPUs (AMD EPYC)."]}}